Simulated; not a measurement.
{"formula": "AlCrRhO6", "space_group": "P4_2nm", "property": "dielectric response", "method": {"name": "PBEsol+U (U = 2.8 eV on Cr and 3.5 eV on Rh) perturbation theory, at 0 K", "program": "dft", "known_error": "In our tests of PBEsol on magnetic insulators, nearly all with a U, the electronic permittivity was typically 17% above the measured one (17 crystals, whose mean errors ran from 5 to 40%), and the static one typically 15% off, mostly too high, and at worst by about 43% (19, many measured at room temperature), but no tested crystal had a moment on a 4d or 5d metal."}, "notes": ["HSE06, or a U, can also open a gap in a crystal that is really a metal, and an insulator's response then doesn't apply to it.", "The remaining notes are on the crystal's structure and ground state.", "Without a U, r²SCAN can turn an insulating oxide or halide with moments into a metal.", "r²SCAN can give a metal moments that are too large, or that the real one lacks, and can choose the wrong order."], "caution": "Some of these results are doubtful; see the notes after them.", "structure": {"cell": {"a": 4.432, "c": 8.77}, "sites": [["Al", "2a", 0, 0, 0], ["Cr", "2a", 0, 0, 0.3314], ["Rh", "2a", 0, 0, 0.6676], ["O", "4c", 0.19, 0.19, 0.1665], ["O", "4c", 0.1994, 0.1994, 0.8393], ["O", "4c", 0.1976, 0.1976, 0.4933]], "relaxed_in": "r²SCAN", "starting_structure": "a calculated one from the Alexandria database"}, "values": {"static_permittivity": null, "electronic_permittivity": null, "ionic_permittivity": null, "refractive_index": null, "principal_refractive_indices": null, "birefringence": null, "reflectance_below_the_gap": null, "electronic_polarisability_Å3_per_formula_unit": null, "static_permittivity_tensor": null, "electronic_permittivity_tensor": null, "born_charges_e": null, "infrared_active_frequencies_cm-1": null, "permittivity_that_each_adds": null, "other_optical_frequencies_cm-1": null, "highest_polar_longitudinal_frequency_cm-1": null}, "ground_state": {"method": "r²SCAN", "program": "dft", "energy_above_hull_meV_per_atom": 71, "magnetic_order": "ferrimagnetic"}, "notes_on_the_results": {"notes": ["No permittivity is given. In r²SCAN the gap is under 0.3 eV, so the crystal was relaxed again in PBEsol+U, with a U of 2.8 eV on Cr and 3.5 eV on Rh. These results are for that crystal, and the structure that is given is the one from which it began. The new cell is 0.2% larger. In PBEsol+U the crystal has no gap, so it screens a steady field completely.", "The crystal has no gap in r²SCAN, and a separate run found one of 0.22 eV in HSE06.", "The remaining notes are on the crystal's structure and ground state.", "The ground state leaves out spin–orbit coupling, which is strong on Rh, and can change or remove the moments, and with them the order and any gap."]}, "run_times": {"this_property": ["r²SCAN+U single point, 12 runs (18 atoms, spin-polarised): from 12 s (36 k-points, light settings) to 34 s (75 k-points) on 4 vCPUs (AMD EPYC), summing to 3.8 min.", "r²SCAN+U single point (18 atoms, 512 k-points, spin-polarised): 16 s on 16 vCPUs (AMD EPYC).", "r²SCAN+U search for the lowest filling of the orbitals, 2 runs (18 atoms, 18 k-points, spin-polarised, light settings): 14 to 28 s each on 4 vCPUs (AMD EPYC).", "r²SCAN+U relaxation (18 atoms, 216 k-points, spin-polarised, 5 steps): 25 s on 16 vCPUs (Intel Xeon).", "PBEsol+U single point, 12 runs (18 atoms, spin-polarised): from 8 s (36 k-points, light settings) to 25 s (75 k-points) on 4 vCPUs (AMD EPYC), summing to 3.1 min.", "PBEsol+U single point (18 atoms, 512 k-points, spin-polarised): 17 s on 16 vCPUs (AMD EPYC).", "PBEsol+U search for the lowest filling of the orbitals, 2 runs (18 atoms, 18 k-points, spin-polarised, light settings): 9 to 56 s each on 4 vCPUs (AMD EPYC).", "PBEsol+U relaxation (18 atoms, 216 k-points, spin-polarised, 5 steps): 37 s on 16 vCPUs (Intel Xeon).", "PBEsol+U single point with band energies, 5 runs (18 atoms, 512 k-points, spin-polarised): from 19 s (bands at 16 k-points) to 60 s (bands at 415 k-points) on 16 vCPUs, summing to 2.8 min.", "Together these used 1.8 vCPU-hours."]}}